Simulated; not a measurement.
{"subject": "InAlP₂ with Si on 12.5% of the In sites (1.4×10²¹ cm⁻³)", "series": ["Dopants on 12.5% of the In sites of InAlP₂ (1.4×10²¹ cm⁻³)", "Si on In in InAlP₂"], "host": {"name": "InAlP₂", "space_group": "P-4m2", "conventional_vectors_ang": {"a": [0.0, -4.016, 0.0], "b": [4.016, 0.0, 0.0], "c": [0.0, 0.0, 5.694]}, "about": "Its lattice was relaxed beforehand in our DFT code, with r²SCAN. It's an ordered model of an alloy whose real crystals are usually disordered.", "conduction_edge_at": "M", "valence_edge_at": "Γ"}, "cell": {"about": "One neutral dopant in a periodic cell with the undoped lattice, so the dopants form an ordered array, all of them substitutional, with no pairs, clusters or compensating defects. It doesn't show whether so much can be dissolved, or how much of it would be active in a real sample. In particular, one neutral dopant can't form a negative DX centre by taking another's electron.", "formula": "In7Al8P16Si", "nearest_dopants_apart_ang": 9.8, "vectors_ang": [[0.0, 8.033, 5.694], [8.033, 0.0, -5.694], [0.0, 8.033, -5.694]]}, "structure": {"method": "r²SCAN in VASP 6.6.1 (our patched build), on a k-mesh of 3×3×3, through Γ, with our own optimiser. PBEsol first relaxed 6 starts with no symmetry in a cell of 64 atoms: the dopant on its site, with its neighbours moved out or in, with a bond broken in either of two ways, and shaken. r²SCAN then relaxed the lowest few there, each with the symmetry that it nearly had, and the best once more with no symmetry and a bond stretched. The lowest, and up to three others that might be lower at this concentration, were then relaxed in this cell. A form with less symmetry is taken only if it's lower by about 0.03 eV. In r²SCAN, a dopant whose valence differs from the replaced atom's began with a moment, and unless one is given lost it, or was lower without it. A hybrid's own relaxation, which wasn't run, might trap a carrier that this leaves free.", "site": "In site, beside 4 P", "point_group": "-42m", "keeps_the_site's_symmetry": true, "dopant's_move_ang": 0.0, "bonds_ang": ["P 2.318", "P 2.318", "P 2.318", "P 2.318"], "the_replaced_atom's_bonds_ang": ["P 2.538", "P 2.538", "P 2.538", "P 2.538"], "atoms_near_the_dopant_ang": ["Si 0.000 0.000 0.000", "P 0.000 1.832 1.420", "P -1.832 0.000 -1.420", "P 1.832 0.000 -1.420", "P 0.000 -1.832 1.420", "Al 2.014 1.966 2.810", "Al -1.966 -2.014 -2.810", "Al 1.966 -2.014 -2.810", "Al -1.966 2.014 -2.810", "Al 1.966 2.014 -2.810", "Al -2.014 -1.966 2.810", "Al 2.014 -1.966 2.810", "Al -2.014 1.966 2.810", "In 0.000 3.980 -0.021", "In 3.980 0.000 0.021", "In 0.000 -3.980 -0.021", "In -3.980 0.000 0.021"]}, "lattice_strain": {"method": "r²SCAN in VASP 6.6.1 (our patched build): the doped cell's stress, less the undoped cell's and corrected for the plane waves' cutoff and the forces left on its atoms, over the host's stiffness. This is the strain that would free the cell, to first order, averaged over the dopant's orientations. It includes the free carriers' own effect. The bands below are at the undoped lattice, and the gap's further change is the undoped host's under this strain, in r²SCAN.", "known_error": "Against measured lattices, for 17 dopants in Si, Ge, diamond, GaAs, GaSb and two oxides, the median error in the strain over the dopants' density was 0.25 Å³, or 9%, with every sign right, which passed our check. In those oxides, Nb's in SrTiO₃ was 1% too large, and Sn's in In₂O₃ 37% too small. It has no layered host. ", "mean_linear_strain_percent": -0.704, "by_axis_percent": {"across c": -0.822, "along c": -0.466}, "linear_strain_over_the_dopants'_density_ang3": -5.17, "gap's_further_change_eV": -0.049}, "bands": {"method": "Each method is a self-consistent run in VASP 6.6.1 (our patched build) on the structure above, with a Gaussian smearing of 0.08 eV and no spin–orbit coupling. Our own script unfolds its orbitals by projecting them on the host's Bloch states. A doped cell's band edge is where most of the weight of the host's edge state has gone, so the dopant's own states may lie in the gap beyond it. Where the dopant splits degenerate states, an edge or valley is the mean of those that fold onto one k-point of the cell. Changes are from the same cell with no dopant, and an edge's own shift is against the mean potential at the cores of the host's atoms beyond the dopant's neighbours. A share on an atom is that of the weight within all the atoms' spheres. Carriers count as free where over half of their orbital (or 35%, if that gives a whole number of them) lies on the host's few states nearest the edge, or nearly all on its nearest dozen, and the edge itself holds some. Two filled orbitals that share one such state evenly count as one. The plane waves reach 330 eV, with the PAW files Al_GW, In_d_GW, P_GW and Si_GW. The undoped host's Fermi surface for that many carriers comes from fine k-meshes of its primitive cell, in the same method, at 0 K, and gives the rigid bands' values. The unfolded band's shift and slope at 4 pairs of k-points then give the values with the dopant, and those with the same carriers in a uniform background in its place. Those points lie away from the array's Bragg planes, on HSE06's surface for the nearest of 0.5, 1, 2 or 3 carriers in the cell. An ordered array also slows an orbital just by mixing in the host's states that it folds nearby, as a random alloy wouldn't. So the slope is divided by that which the same mixture of up to 14 of the nearest would have in the rigid bands. The Fermi level and the edges keep the array's repulsion between those states, except among nearly level ones, whose mean is taken. The optical mass is ne²/ε₀ωp², with ωp unscreened, so a measured plasma edge lies lower by about √ε∞. It has no enhancement by phonons. None of these functionals has the carriers' dynamical screening, which narrows a real doped crystal's gap, and only the hybrid has part of their exchange.", "known_error": "The masses missed our check against measured plasma energies: for 10 pairs of host and dopant, HSE06's median error was 32%, and the meta-GGAs' 19 to 34%. In HSE06, Mo in In₂O₃ got no mass, and counts as a miss. P in Ge was within 1%, Sn in In₂O₃ about 10% too light, C in GaAs 45% too heavy, and Nb in SrTiO₃ 65% too light. Two labs' masses for Al in ZnO themselves differ by a factor of 1.8. The rise of the absorption edge, or of the Fermi level over the valence edge, missed our check: for 10 donors in oxides and GaN, HSE06's was always above the measured one, by a median of 0.24 eV, or 82%, and the meta-GGAs' by 0.23 to 0.29 eV. It had the right order in 39 of the 41 pairs of one lab's samples that differ by over 0.05 eV. The gap's narrowing by carriers missed our check: for Si in β-Ga₂O₃ and Zn in GaAs, HSE06 gave only about 12% of that inferred from measurements, and the meta-GGAs about 5%. In our tests on F in ZnO and Al in Si, a cutoff of 620 eV with finer grids moved the meta-GGAs' change of gap, Fermi level and mass by at most 1%. For Al in 54 atoms of Si, a finer k-mesh moved HSE06's by 3%, 1% and under 1%. The array's shape matters. For 147 dopants in two shapes of cell, scaled to one concentration, r²SCAN's change of gap differed by a median of 0.012 eV (28% of it), and for one in ten by over 0.04 eV, or more than its own size. Between two shapes of cell, for 120 donors and acceptors in r²SCAN, the dopant's effect on the Fermi level differed by a median of 0.006 eV (2% of its depth), and for one in ten by over 0.04 eV (9%). Its effect on the mass differed by under 4% of the mass for nine in ten. ", "HSE06, a screened hybrid": {"k_mesh": "2×2×2, shifted off Γ", "spin": "It was run without spin.", "outcome": "Each dopant gives 1 free electron to the host's conduction band, or 1.4×10²¹ cm⁻³.", "undoped_gap_eV": 2.266, "gap_change_eV": -0.112, "conduction_edge": {"shift_eV": -0.199, "weight_kept_percent": 92, "on_the_dopant_percent": 7.8}, "valence_edge": {"shift_eV": -0.086, "weight_kept_percent": 91, "on_the_dopant_percent": 0.4}, "next_valleys": [{"band": "conduction", "at": "0.21 of the way from Γ to Z", "from_the_edge_when_undoped_eV": 0.135, "change_eV": -0.001}, {"band": "conduction", "at": "R", "from_the_edge_when_undoped_eV": 0.323, "change_eV": -0.09}], "free_electrons": {"with_the_dopant": {"fermi_level_above_the_conduction_edge_eV": 0.403, "fermi_level_above_the_valence_edge_eV": 2.556, "optical_mass_in_electron_masses": 0.43, "unscreened_plasma_energy_eV": 2.09}, "undoped_in_a_uniform_background": {"gap_change_eV": -0.07, "fermi_level_above_the_conduction_edge_eV": 0.437, "optical_mass_in_electron_masses": 0.428, "unscreened_plasma_energy_eV": 2.09}, "undoped_with_rigid_bands": {"fermi_level_above_the_conduction_edge_eV": 0.415, "optical_mass_in_electron_masses": 0.436, "optical_mass_by_axis": {"across c": 0.485, "along c": 0.362}, "unscreened_plasma_energy_eV": 2.08, "states_at_the_fermi_level_per_eV_cm3": 6.9e+21}}, "band_at_the_fermi_surface": {"slope_over_the_undoped_band's": 1.01, "at_each_pair_of_k_points": [1.02, 1.03, 0.99, 1.02], "with_only_the_seven_nearest_put_down_to_the_array": 0.99, "with_the_array's_own_slowing": 0.89, "weight_kept_percent": 84, "on_the_dopant_percent": 8.4, "mostly_in_its_shell": "s", "on_the_replaced_atom_when_undoped_percent": 5.5}, "notes": ["The dopant's effect on the Fermi level's depth is uncertain, as another method's note shows."]}, "r²SCAN, a meta-GGA": {"k_mesh": "6×6×6, shifted off Γ", "spin": "It was run without spin.", "outcome": "Each dopant gives 1 free electron to the host's conduction band, or 1.4×10²¹ cm⁻³.", "undoped_gap_eV": 1.919, "gap_change_eV": -0.076, "conduction_edge": {"shift_eV": -0.161, "weight_kept_percent": 92, "on_the_dopant_percent": 8.1}, "valence_edge": {"shift_eV": -0.085, "weight_kept_percent": 90, "on_the_dopant_percent": 0.4}, "next_valleys": [{"band": "conduction", "at": "0.21 of the way from Γ to Z", "from_the_edge_when_undoped_eV": 0.133, "change_eV": -0.012}, {"band": "conduction", "at": "R", "from_the_edge_when_undoped_eV": 0.264, "change_eV": -0.109}], "free_electrons": {"with_the_dopant": {"fermi_level_above_the_conduction_edge_eV": 0.357, "fermi_level_above_the_valence_edge_eV": 2.2, "optical_mass_in_electron_masses": 0.447, "unscreened_plasma_energy_eV": 2.05}, "undoped_in_a_uniform_background": {"gap_change_eV": -0.021, "fermi_level_above_the_conduction_edge_eV": 0.383, "optical_mass_in_electron_masses": 0.443, "unscreened_plasma_energy_eV": 2.06}, "undoped_with_rigid_bands": {"fermi_level_above_the_conduction_edge_eV": 0.377, "optical_mass_in_electron_masses": 0.443, "optical_mass_by_axis": {"across c": 0.495, "along c": 0.366}, "unscreened_plasma_energy_eV": 2.06, "states_at_the_fermi_level_per_eV_cm3": 7.2e+21}, "rigid_bands'_change_with_spin_orbit_coupling": {"fermi_level's_depth_eV": 0.023, "optical_mass_percent": 1}}, "band_at_the_fermi_surface": {"slope_over_the_undoped_band's": 0.99, "at_each_pair_of_k_points": [1.0, 1.01, 0.97, 0.99], "with_only_the_seven_nearest_put_down_to_the_array": 0.97, "with_the_array's_own_slowing": 0.85, "weight_kept_percent": 84, "on_the_dopant_percent": 8.2, "mostly_in_its_shell": "s", "on_the_replaced_atom_when_undoped_percent": 5.8}, "notes": ["The dopant's effect on the Fermi level's depth is uncertain. Against the uniform background it's -0.03 eV by the sampled k-points, but -0.08 eV by the two cells' own k-meshes, of a depth of 0.36 eV."]}, "TASK, a meta-GGA made for band gaps": {"k_mesh": "6×6×6, shifted off Γ", "spin": "It was run without spin.", "outcome": "Each dopant gives 1 free electron to the host's conduction band, or 1.4×10²¹ cm⁻³.", "undoped_gap_eV": 2.309, "gap_change_eV": -0.091, "conduction_edge": {"shift_eV": -0.174, "weight_kept_percent": 90, "on_the_dopant_percent": 9.0}, "valence_edge": {"shift_eV": -0.084, "weight_kept_percent": 91, "on_the_dopant_percent": 0.4}, "next_valleys": [{"band": "conduction", "at": "0.21 of the way from Γ to Z", "from_the_edge_when_undoped_eV": 0.373, "change_eV": -0.043}, {"band": "conduction", "at": "R", "from_the_edge_when_undoped_eV": 0.367, "change_eV": -0.097}], "free_electrons": {"with_the_dopant": {"fermi_level_above_the_conduction_edge_eV": 0.503, "fermi_level_above_the_valence_edge_eV": 2.722, "optical_mass_in_electron_masses": 0.457, "unscreened_plasma_energy_eV": 2.03}, "undoped_in_a_uniform_background": {"gap_change_eV": -0.033, "fermi_level_above_the_conduction_edge_eV": 0.531, "optical_mass_in_electron_masses": 0.454, "unscreened_plasma_energy_eV": 2.03}, "undoped_with_rigid_bands": {"fermi_level_above_the_conduction_edge_eV": 0.54, "optical_mass_in_electron_masses": 0.454, "optical_mass_by_axis": {"across c": 0.503, "along c": 0.38}, "unscreened_plasma_energy_eV": 2.03, "states_at_the_fermi_level_per_eV_cm3": 6.9e+21}}, "band_at_the_fermi_surface": {"slope_over_the_undoped_band's": 0.99, "at_each_pair_of_k_points": [1.02, 1.04, 0.94], "with_only_the_seven_nearest_put_down_to_the_array": 0.97, "with_the_array's_own_slowing": 0.89, "weight_kept_percent": 85, "on_the_dopant_percent": 9.3, "mostly_in_its_shell": "s", "on_the_replaced_atom_when_undoped_percent": 5.4}, "notes": ["At some of the sampled k-points the unfolded band isn't well defined, and the values rest on the others.", "The dopant's effect on the Fermi level's depth is uncertain. Against the uniform background it's -0.03 eV by the sampled k-points, but -0.06 eV by the two cells' own k-meshes, of a depth of 0.50 eV.", "This method puts another state lowest at the conduction edge's k-point than the others do, so its edge and its change of gap are that state's."]}, "LAK, a meta-GGA made for gaps and bonding": {"k_mesh": "6×6×6, shifted off Γ", "spin": "It was run without spin.", "outcome": "Each dopant gives 1 free electron to the host's conduction band, or 1.4×10²¹ cm⁻³.", "undoped_gap_eV": 2.322, "gap_change_eV": -0.09, "conduction_edge": {"shift_eV": -0.17, "weight_kept_percent": 90, "on_the_dopant_percent": 9.0}, "valence_edge": {"shift_eV": -0.081, "weight_kept_percent": 90, "on_the_dopant_percent": 0.4}, "next_valleys": [{"band": "conduction", "at": "0.21 of the way from Γ to Z", "from_the_edge_when_undoped_eV": 0.137, "change_eV": 0.001}, {"band": "conduction", "at": "R", "from_the_edge_when_undoped_eV": 0.324, "change_eV": -0.129}], "free_electrons": {"with_the_dopant": {"fermi_level_above_the_conduction_edge_eV": 0.339, "fermi_level_above_the_valence_edge_eV": 2.572, "optical_mass_in_electron_masses": 0.492, "unscreened_plasma_energy_eV": 1.95}, "undoped_in_a_uniform_background": {"gap_change_eV": 0.0, "fermi_level_above_the_conduction_edge_eV": 0.355, "optical_mass_in_electron_masses": 0.487, "unscreened_plasma_energy_eV": 1.96}, "undoped_with_rigid_bands": {"fermi_level_above_the_conduction_edge_eV": 0.358, "optical_mass_in_electron_masses": 0.486, "optical_mass_by_axis": {"across c": 0.54, "along c": 0.406}, "unscreened_plasma_energy_eV": 1.96, "states_at_the_fermi_level_per_eV_cm3": 7.4e+21}}, "band_at_the_fermi_surface": {"slope_over_the_undoped_band's": 0.99, "at_each_pair_of_k_points": [0.99, 1.0, 0.96, 1.0], "with_only_the_seven_nearest_put_down_to_the_array": 0.96, "with_the_array's_own_slowing": 0.82, "weight_kept_percent": 83, "on_the_dopant_percent": 9.1, "mostly_in_its_shell": "s", "on_the_replaced_atom_when_undoped_percent": 5.3}, "notes": ["The dopant's effect on the Fermi level's depth is uncertain. Against the uniform background it's -0.02 eV by the sampled k-points, but -0.08 eV by the two cells' own k-meshes, of a depth of 0.34 eV."]}, "agreement": "The methods agree on the number of free carriers. At the undoped lattice the gap narrows in HSE06, r²SCAN, TASK and LAK. Against the rigid bands', the optical mass changes by no more than 8% in HSE06, r²SCAN, TASK and LAK."}, "run_times": ["PBEsol relaxation of a doped cell in VASP, 6 runs (64 atoms): 271 to 754 s each on 8 vCPUs (AMD EPYC, Intel Xeon).", "r²SCAN relaxation of a doped cell in VASP, 2 runs (64 atoms): 633 to 1,662 s each on 32 vCPUs (Intel Xeon).", "r²SCAN relaxation of a doped cell in VASP (32 atoms): 499 s on 8 vCPUs (Intel Xeon).", "r²SCAN bands of the doped cell in VASP (32 atoms): 910 s on 16 vCPUs (Intel Xeon).", "r²SCAN stress of the doped cell in VASP (32 atoms): 572 s on 16 vCPUs (Intel Xeon).", "r²SCAN stress of the undoped cell in VASP (32 atoms): 727 s on 16 vCPUs (Intel Xeon).", "r²SCAN bands of the undoped cell in VASP (32 atoms): 463 s on 16 vCPUs (AMD EPYC).", "r²SCAN bands of the undoped cell with carriers in a uniform background in VASP (32 atoms): 638 s on 16 vCPUs (Intel Xeon).", "TASK bands of the doped cell in VASP (32 atoms): 644 s on 16 vCPUs (Intel Xeon).", "TASK bands of the undoped cell in VASP (32 atoms): 834 s on 16 vCPUs (Intel Xeon).", "TASK bands of the undoped cell with carriers in a uniform background in VASP (32 atoms): 419 s on 16 vCPUs (AMD EPYC).", "LAK bands of the doped cell in VASP (32 atoms): 929 s on 16 vCPUs (Intel Xeon).", "LAK bands of the undoped cell in VASP (32 atoms): 888 s on 16 vCPUs (Intel Xeon).", "LAK bands of the undoped cell with carriers in a uniform background in VASP (32 atoms): 705 s on 16 vCPUs (Intel Xeon).", "HSE06 bands of the doped cell in VASP (32 atoms): 1,046 s on 32 vCPUs (Intel Xeon).", "HSE06 bands of the undoped cell in VASP (32 atoms): 987 s on 32 vCPUs (AMD EPYC).", "HSE06 bands of the undoped cell with carriers in a uniform background in VASP (32 atoms): 1,443 s on 32 vCPUs (AMD EPYC)."]}